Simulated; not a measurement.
{"formula": "B4C", "space_group": "R-3m", "property": "the thermal expansion, the Grüneisen parameter, and the volume and bulk modulus when warm", "method": {"name": "quasi-harmonic phonons, starting from the crystal as relaxed in r²SCAN", "program": "The DFT code; the learned potential PET-OMAD; the learned potential PET-MAD; the learned potential PET-OMat", "settings": {"functional": "r2SCAN", "axes": false}, "run_in": "r²SCAN", "by_quantity": ["bulk modulus: r²SCAN, Reuss's bound at 300 K", "Grüneisen parameter: r²SCAN, quasi-harmonic to first order, at 300 K", "heat capacity: r²SCAN, quasi-harmonic to first order, at constant pressure, with the electrons' part, if any, at 300 K", "linear thermal expansion: r²SCAN, quasi-harmonic to first order, at 300 K; a mean over directions", "mean linear thermal expansion: r²SCAN, quasi-harmonic to first order; a mean over directions"], "in_general": "Phonons at a few wavevectors are calculated with the crystal pulled and pushed, after relaxing it in the chosen functional. Grüneisen's relation gives the expansion, at the volume of 0 K. Further anharmonicity and magnetic disorder are left out. For 50 simple crystals at 300 K, PBEsol and r²SCAN were typically 5–10% off measurement, and one time in ten a quarter off (Adachi, 2009; Corruccini and Gniewek, 1961; others). The DFT code gives the forces and stresses. Our own scripts take the compliance and the phonons by finite differences, and sum over the modes. Learned potentials, on structures that they relaxed, usually guide the choice of wavevectors and swelling.", "caveats": ["Learned potentials only chose its wavevectors and screened its stability.", "This first-order formula was chosen here over the full quasi-harmonic one because it matched measured expansions better, and this crystal may have been among those compared.", "This is the ideal B₁₂(CCC) structure that was first published. Real boron carbide has mostly B₁₁C icosahedra and C–B–C chains, and a model of that is calculated apart."]}, "caution": "Some of these results are doubtful; see the notes after them.", "structure": {"cell": {"a": 5.632, "c": 12.076}, "sites": [["B", "18h", 0.1079, 0.8921, 0.3861], ["B", "18h", 0.166, 0.834, 0.1404], ["C", "3a", 0, 0, 0], ["C", "6c", 0, 0, 0.1098]], "relaxed_in": "r²SCAN", "starting_structure": "a calculated one from the Materials Project"}, "values": {"mean_linear_thermal_expansion_at_300_K_by_r²SCAN_in_10⁻⁶/K": 2.5, "mean_linear_thermal_expansion_from_300_to_1000_K_by_r²SCAN_in_10⁻⁶/K": 5.1, "mean_Grüneisen_parameter_at_300_K_by_r²SCAN": 0.71, "thermal_pressure_coefficient_at_300_K_by_r²SCAN_in_MPa/K": 1.66, "Reuss_bulk_modulus_at_300_K_by_r²SCAN_in_GPa": "225.4 (and 234.1 at 0 K without vibrations)", "heat_capacity_at_constant_pressure_at_300_K_by_r²SCAN_in_J/(K·mol_of_atoms)": 10.5, "volume_at_300_K_with_vibrations_by_r²SCAN_in_Å³_per_atom": "7.47 (and 7.37 without them)", "mean_linear_thermal_expansion_at_300_K_in_the_full_quasi-harmonic_approximation_by_r²SCAN_in_10⁻⁶/K": 2.5, "share_of_the_positive_part_of_the_expansion_at_300_K_that_modes_with_a_negative_Grüneisen_parameter_cancel_by_r²SCAN_in_%": 2}, "notes_on_the_results": {"notes": ["Thermal expansion, quasi-harmonic to first order, in the DFT code with r²SCAN. The phonons are frozen waves at one special wavevector, in a supercell of 30 atoms, with the crystal pulled and pushed by up to 0.8%. The wavevectors were chosen by the learned potentials PET-OMAD and PET-MAD, which give 2.7 and 1.4 × 10⁻⁶/K for the mean coefficient, on structures that the potentials relaxed and DFT didn't. In our tests such a set typically missed a denser one's mean coefficient by 1%, and one time in ten by 4%.", "At 300 K the mean linear coefficient is 2.5 × 10⁻⁶/K. The mean coefficient is 0.1 at 100 K, 1.0 at 200 K, 3.7 at 400 K, 4.6 at 500 K, 5.6 at 700 K, 6.3 at 1000 K and 6.6 at 1300 K, and averages 5.1 from 300 to 1000 K. The modes and the stiffness are kept as at 0 K, so a real crystal's coefficient usually rises further when hot.", "At 300 K the coefficient is the mean Grüneisen parameter, 0.71, times the heat capacity, 2.33 J/(K cm³), over three times the bulk modulus, 225.8 GPa by Reuss's bound, all at the volume that zero-point motion gives at 0 K. The first two multiply to the thermal pressure coefficient, by which the pressure rises at fixed volume: 1.66 MPa/K. The full quasi-harmonic approximation, which lets the crystal soften as it swells and here, as a simplification, takes each frequency as a straight line in the strain, gives 2.5 × 10⁻⁶/K, and in insulators tends to overshoot.", "The lowest third of the modes, at 470 cm⁻¹ on average and with 75% of their kinetic energy on B, have a Grüneisen parameter of 0.47, and add 0.8 × 10⁻⁶/K to the mean coefficient. For the middle third (734 cm⁻¹, 83% on B) those are 0.88 and 0.9, and for the highest (1019 cm⁻¹, 82% on B) 1.20 and 0.7. In our test, a finer set of wavevectors typically moved such a parameter by under 0.1, but by up to 0.4, and a frequency by up to 6%. Modes with a negative Grüneisen parameter cancel 2% of what the rest adds.", "Zero-point motion changes the static crystal's volume by +1.23%, and warming to 300 K by a further +0.06%, which makes 7.47 Å³ per atom. That takes the bulk modulus from the static crystal's 234.1 GPa to 225.4. The heat capacity at 300 K is 10.5 J/(K·mol of atoms) at constant volume, and 10.5 at constant pressure.", "The calculated modes' frequencies follow, in cm⁻¹ at the volume of 0 K, with each one's Grüneisen parameter under an even pressure in brackets. At q = (1/2, 0, 1/2): 258 (−0.11), 266 (−0.04), 291 (−0.12), 373 (0.49), 422 (1.18), 444 (0.07), 452 (0.63), 512 (0.25), 550 (0.84), 552 (0.93), 562 (0.18), 568 (0.95), 585 (0.86), 596 (0.87), 613 (0.86), 634 (0.50), 646 (0.33), 651 (0.69), 662 (0.85), 698 (1.27), 722 (0.95), 729 (1.40), 742 (0.92), 763 (1.04), 773 (0.90), 774 (0.82), 796 (0.93), 800 (0.75), 805 (1.14), 809 (0.96), 825 (1.04), 853 (0.93), 878 (1.15), 883 (0.95), 904 (1.57), 945 (1.45), 945 (1.21), 988 (1.16), 996 (1.46), 1000 (1.57), 1058 (1.27), 1065 (1.38), 1073 (1.29), 1152 (0.44), 1725 (0.56). Here q is in the reciprocal axes of the conventional cell.", "In DFT the crystal is stable at the wavevectors that were calculated, near the volume that zero-point motion gives it, and hasn't been tested elsewhere. It is stable throughout the zone in the learned potentials PET-OMAD, PET-MAD and PET-OMat, on structures that the potentials relaxed and DFT didn't. Left out are defects, melting and other changes of phase, and any anharmonicity beyond the modes' shift with strain."], "on_the_method": {"caveats": ["The wavevectors were chosen by the learned potentials PET-OMAD and PET-MAD, which give 2.7 and 1.4 × 10⁻⁶/K for the mean coefficient, on structures that the potentials relaxed and DFT didn't. In our tests such a set typically missed a denser one's mean coefficient by 1%, and one time in ten by 4%.", "For the middle third (734 cm⁻¹, 83% on B) those are 0.88 and 0.9, and for the highest (1019 cm⁻¹, 82% on B) 1.20 and 0.7. In our test, a finer set of wavevectors typically moved such a parameter by under 0.1, but by up to 0.4, and a frequency by up to 6%."]}}, "run_times": {"this_calculation": ["The learned potential PET-OMAD, relaxation, and quasi-harmonic phonons in supercells (15-atom unit cell): 2.5 min on 4 vCPUs (AMD EPYC).", "The learned potential PET-MAD, relaxation, and quasi-harmonic phonons in supercells (15-atom unit cell): 3.2 min on 4 vCPUs (AMD EPYC).", "The learned potential PET-OMat, relaxation, and quasi-harmonic phonons in supercells (15-atom unit cell): 2.4 min on 4 vCPUs (AMD EPYC).", "r²SCAN single point, 18 runs (15 atoms, 6×6×6 k-mesh): 3 to 10 s each on 4 vCPUs (Intel Xeon), summing to 2.0 min.", "r²SCAN single point, 28 runs (30 atoms, 108 k-points): 8 to 40 s each on 16 vCPUs (Intel Xeon), summing to 9.2 min.", "Together these used 3.1 vCPU-hours."]}}